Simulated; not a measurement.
{"formula": "LaCo2As2", "space_group": "I4/mmm", "property": "shifts of the vibrations at Γ with pressure", "method": {"name": "harmonic modes at Γ, from force constants by displacements in r²SCAN, in cells with 2% less and more volume, with the shape and atoms relaxed, in the same magnetic order", "program": "The DFT code, with our own scripts for the modes and their slopes", "known_error": "In our only test on a metal, Sb, the slope was nearly twice the measured one, while in 14 insulators without moments, half of 62 measured slopes, all under 10 cm⁻¹ per GPa, were met within 0.4."}, "notes": ["A Grüneisen parameter is −d ln ν/d ln V, and a slope is that times the frequency over the bulk modulus, both at zero pressure and 0 K.", "In our tests, two codes' Grüneisen parameters differed by up to 0.15 for lines above 170 cm⁻¹, and mostly by up to 0.4 for those from 90 to 150, and none under 90 was compared. For a line near 90 cm⁻¹ that pressure softens fast, they were −5.9 and −4.4.", "In our tests on 20 non-magnetic metals in r²SCAN, 1.5 times the k-points along each axis changed the highest line's Grüneisen parameter by 3% or less in 18, and by 10 and 14% in the other two.", "The k-points can move a metal's low modes far: in our tests a denser mesh raised one by half in one metal, and made a large imaginary one real in another.", "The remaining notes are on the crystal's structure and ground state.", "r²SCAN puts the magnetic metals Cr, Fe and Co too low in energy beside many of their compounds, so one that has been made can seem unstable, most of all where that element is among its competing phases.", "r²SCAN can give a metal moments that are too large, or that the real one lacks, and can choose the wrong order."], "caution": "Some of these results are doubtful; see the notes after them.", "structure": {"cell": {"a": 4.075, "c": 10.39}, "sites": [["La", "2a", 0, 0, 0], ["Co", "4d", 0, 0.5, 0.25], ["As", "4e", 0, 0, 0.359]], "relaxed_in": "r²SCAN", "starting_structure": "a calculated one from the Materials Project"}, "values": {"highest_mode_slope_cm-1_per_GPa": 3.0, "highest_mode_gruneisen_parameter": 1.03, "least_gruneisen_parameter_of_modes_from_50_cm-1": 0.65, "modes": [{"frequency_cm-1": 120, "symmetry": "Eg", "allowed_in": "Raman", "gruneisen_parameter": 1.5, "slope_cm-1_per_GPa": 1.9, "kinetic_energy_and_motion": "As 59%, Co 41%"}, {"frequency_cm-1": 120, "symmetry": "A2u", "allowed_in": "infrared", "gruneisen_parameter": 3.2, "slope_cm-1_per_GPa": 4.1, "kinetic_energy_and_motion": "La 65%, As 26%"}, {"frequency_cm-1": 120, "symmetry": "Eu", "allowed_in": "infrared", "gruneisen_parameter": 2.8, "slope_cm-1_per_GPa": 3.6, "kinetic_energy_and_motion": "La 65%, Co 21%"}, {"frequency_cm-1": 162, "symmetry": "B1g", "allowed_in": "Raman", "gruneisen_parameter": 0.7, "slope_cm-1_per_GPa": 1.1, "kinetic_energy_and_motion": "Co 100%"}, {"frequency_cm-1": 206, "symmetry": "A1g", "allowed_in": "Raman", "gruneisen_parameter": 1.07, "slope_cm-1_per_GPa": 2.3, "kinetic_energy_and_motion": "As 100%"}, {"frequency_cm-1": 214, "symmetry": "A2u", "allowed_in": "infrared", "gruneisen_parameter": 0.65, "slope_cm-1_per_GPa": 1.5, "kinetic_energy_and_motion": "Co 62%, As 37%; stretches Co–As"}, {"frequency_cm-1": 249, "symmetry": "Eu", "allowed_in": "infrared", "gruneisen_parameter": 0.71, "slope_cm-1_per_GPa": 1.9, "kinetic_energy_and_motion": "Co 50%, As 49%; stretches Co–As"}, {"frequency_cm-1": 272, "symmetry": "Eg", "allowed_in": "Raman", "gruneisen_parameter": 1.03, "slope_cm-1_per_GPa": 3.0, "kinetic_energy_and_motion": "Co 59%, As 41%; stretches Co–As"}], "bulk_modulus_GPa": 94, "percent_change_of_axes_for_1_percent_of_volume": {"a": 0.11, "c": 0.78}}, "ground_state": {"method": "r²SCAN", "program": "dft", "energy_above_hull_meV_per_atom": 59, "magnetic_order": "ferromagnetic"}, "notes_on_the_results": {"notes": ["If it's really a metal, free electrons largely hide the infrared lines.", "A separate calculation of its harmonic spectrum, by frozen waves, found no imaginary mode at its own wavevectors.", "The remaining notes are on the crystal's structure and ground state.", "Learned potentials relaxed some other structures of this formula and put them higher, and DFT didn't calculate them, so one may still be lower."]}, "run_times": {"this_property": ["r²SCAN relaxation in a fixed cell, 7 runs (5 atoms, 972 k-points, spin-polarised): from 8 s (1 step) to 13 s (3 steps) on 16 vCPUs (AMD EPYC), summing to 67 s.", "r²SCAN finite-difference Γ-point phonons with their ground state, 3 runs (5 atoms, 972 k-points, spin-polarised): 2.9 to 3.5 min each on 16 vCPUs (AMD EPYC), summing to 9.7 min.", "Together these used 2.9 vCPU-hours."]}}